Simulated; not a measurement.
{"property": "capture of carriers at a defect's level", "host": "β-Ga₂O₃", "formula": "Ga2O3", "space_group": "C2/m", "defect": "Ca on a site of Ga next to a vacancy of O", "symbol": "Ca_Ga–v_O", "level": "(0/-1)", "lies_on": "site 2 of Ga's 2 kinds (6 O at a mean 2.00 Å in the crystal) and site 3 of O's 3 kinds (3 Ga at a mean 1.87 Å in the crystal)", "method": "Every value is calculated by DFT, and not measured, in our plane-wave PAW DFT code. Each is under its method's name: the screened hybrid HSE06; DD-r²SCAN, which is r²SCAN with a share of 1/ε∞ = 0.265 of unscreened exact exchange; the middle-range hybrid HISS; or plain r²SCAN, whose gap is too narrow. The cell has 170 sites, on r²SCAN's lattice, with one mean-value k-point and smooth cutoffs centred on 510 eV (HSE06 and HISS) and 540 eV (DD-r²SCAN and r²SCAN). Each charge's start came from a search of many sites, shapes and spins in r²SCAN and HSE06, on an earlier build. HSE06 relaxed those starts. To find two states that a downhill path joins, one charge's structure is then given the other charge and relaxed. Each method relaxed both states at those spins, and followed each along the line through the minima, with closed shells kept unpolarised. Lower electronic states were searched for at both minima's structures, and not at the other points. The points take a looser SCF tolerance than the default, which moved a test's energy by under 0.2 meV. Where the carrier leaves its orbital on the defect, the difference of the two curves is extended as a straight line. Levels have Kumagai and Oba's correction (Phys. Rev. B 89, 195205), and count from that method's own band edges. The ions beyond the cell are added, as a second vibration that a point charge displaces, to the relaxation energies, Huang–Rhys factors, light, barriers and cross-sections. Cross-sections follow Alkauskas, Yan and Van de Walle (Phys. Rev. B 90, 075202), on each method's anharmonic curves. All take HSE06's electron–phonon coupling with the bands within 26 meV of the edge, uncorrected for the cell's charge, and a point charge's Sommerfeld factor at HSE06's harmonic mean mass. That analysis is by our own code. There is no spin–orbit coupling, dispersion term, vibrational entropy or narrowing of the gap by vibrations.", "lab_check": {"result": "This kind missed most of the marks that were set before it was compared with measurements. Only its levels passed. The figures are HSE06's, mostly for Si, Ge and GaN, and no gate oxide or silicon nitride was checked.", "levels": "Passed in HSE06 and DD-r²SCAN, and missed in the other two. 55 of 57 were found, and missed by 0.13 eV on average (10% of the gap), and by up to 0.67. DD-r²SCAN's missed by 0.13, HISS's by 0.18 and r²SCAN's by 0.28. Differences within a host missed by 0.14 eV, which is 90% of their mean size, though those over 0.2 eV had the right sign in 93% of pairs. The only three in oxides (Ga₂O₃ and ZnO) were all about 0.4 eV too shallow (34 to 71% of their depth). HSE06's gaps of GaN and AlN are 8% too narrow, and the other hybrids' 5 to 16% too wide. Oxides' gaps may be further off.", "relaxation_energies": "Missed. 20 were too large by 0.17 eV on average (53% of the measured mean), as an offset and not a factor, and the other hybrids' were larger still. In GaN about 0.07 eV of that comes from how the measured ones are defined. Changes within a host were good to 28%, and those over 0.1 eV had the right sign in 96% of pairs. Ten phonon energies were 37% too low, largely as they leave out the ions beyond the cell.", "light": "Missed. All 16 energies were too low, by 0.45 eV on average (17%; DD-r²SCAN's missed by 12% and HISS's by 11%) and by up to 1.3 in ZnO, though changes over 0.2 eV within a host all had the right sign. Ten widths in GaN were within 11% on average, but their order was unreliable.", "cross_sections": "Missed badly. 30 of 44 got a value. The 16 that release under three times their relaxation energy were off by a median factor of 10, and by up to 10⁵. The other 14 were off by a median factor of about 6,000, and by up to 10¹⁰ or more, nearly all too low, as were all 7 at attractive centres.", "barriers": "Missed. The cross-sections' own had a value for only 11, which missed by 0.02 eV on average, or as much as their size. Of the 16 classical barriers on the curves, 8 were under 0.1 eV, and the rest were 0.12 to 2.3 eV. So a high barrier or a small cross-section here doesn't show that the real capture is slow."}, "known_error": "A random sample, of 69 levels of 25 defects, was repeated in HSE06 in a cell about twice as large, at one k-point. In gaps over 2 eV the levels moved by 0.3% of the gap on average, the relaxation energies by 1.5% of their mean and the barriers by 5% of theirs. In narrower gaps those were 1.3%, 7% and 27%, the last mostly in a few cases. Cross-sections typically moved under twofold, but at worst by over 10⁵ (in Ge). By the later, fuller set of those repeats, about one in nine distances between the minima, and one in seven Huang–Rhys factors, moved by 10% or more. Searching 26 crossings in all coordinates changed their barriers by about 20% of their mean, and lowered 5 by over 0.1 eV. In a small cell, VASP's HSE06 repeated 172 sums of the two relaxation energies to 0.3% of their mean in the wider gaps, and to 0.5% in the narrower. In one more it ended in another electronic state, and was 55% higher. A barrier that rests on an extended curve is rough. Searching 61 defects again, with three times the random moves, found a lower state at 7 of their 183 stable charges (4%).", "definitions": "Q is the mass-weighted distance along the straight line from the higher charge's minimum (x = 0) to the lower's (x = 1). A charge's relaxation energy is its energy at the other's structure above its own minimum. Its phonon energy is from the cell's curvature along Q about that minimum, and its Huang–Rhys factor counts the phonons in its relaxation. A barrier on the curves is the least classical energy at which the two states meet, with the carrier at its band's edge. Tunnelling or a crossing off the line can make a real activation energy far lower, and a repulsive centre's field adds to it. Marcus's is (released − λ)²/4λ, for the mean relaxation energy λ, where the two are within twofold. A capture is inverted if it releases more than the final charge's relaxation energy. Light's energies are vertical ones, between the level and that band's edge. They're given where they lie in the gap and both charges keep the carrier on the defect, and don't show that it glows. A width is at half height, for a Gaussian. It takes one vibration along the line for all those in the cell, and so is narrower than they would give wherever soft and stiff ones both take part. A cross-section is for direct capture by many phonons alone, into one final structure, and is the coefficient over √(3kT/m), with the density-of-states mass. It leaves out capture through excited or hydrogen-like states, other vibrations, Auger capture and light, so a real one can be far larger. The carrier is taken to be in its band, though many oxides trap holes by themselves. A host's atom between the sites, with an empty site beside it, has sometimes just swung aside by about 1 Å, with its bonds whole. A small v is a vacancy.", "notes_with_values_in_HSE06_unless_they_name_another_method": ["In this host HSE06 traps a hole with no defect, about 0.24 eV from its band's edge. So a defect binds one only by as much as its level is deeper than that.", "Some of these results are doubtful; see the notes after them."], "band_gap_eV": {"HSE06": 4.21, "DD-r²SCAN": 5.54, "HISS": 5.39, "r²SCAN": 3.02}, "level_above_valence_band_eV": {"HSE06": 2.22, "DD-r²SCAN": 3.02, "HISS": 2.91, "r²SCAN": 1.38}, "distance_between_the_minima_u½Å": {"HSE06": 3.68, "DD-r²SCAN": 3.82, "HISS": 3.85, "r²SCAN": 3.58}, "longest_move_of_an_atom_Å": {"HSE06": 0.28, "DD-r²SCAN": 0.29, "HISS": 0.29, "r²SCAN": 0.27}, "part_of_each_relaxation_energy_from_ions_beyond_the_cell_eV": 0.3, "states": [{"charge": 0, "net_spin_μB": 1, "structure_in_HSE06": "One Ca lies on a 6-fold site of Ga, with 5 O at 2.18 to 2.28 Å. A 3-fold site of O is empty, 1.82 Å from the Ca.", "relaxation_energy_eV": {"HSE06": 1.3, "DD-r²SCAN": 1.43, "HISS": 1.49, "r²SCAN": 1.12}, "phonon_energy_meV": {"HSE06": 23, "DD-r²SCAN": 24, "HISS": 24, "r²SCAN": 23}, "Huang_Rhys_factor": {"HSE06": 46.0, "DD-r²SCAN": 51.0, "HISS": 53.0, "r²SCAN": 40.0}}, {"charge": -1, "net_spin_μB": 0, "structure_in_HSE06": "One Ca lies on a 6-fold site of Ga, with 5 O at 2.19 to 2.29 Å. A 3-fold site of O is empty, 1.84 Å from the Ca.", "relaxation_energy_eV": {"HSE06": 1.48, "DD-r²SCAN": 1.59, "HISS": 1.66, "r²SCAN": 1.36}, "phonon_energy_meV": {"HSE06": 31, "DD-r²SCAN": 31, "HISS": 31, "r²SCAN": 30}, "Huang_Rhys_factor": {"HSE06": 42.0, "DD-r²SCAN": 46.0, "HISS": 47.0, "r²SCAN": 39.0}}], "electron_capture": {"reaction": "Ca_Ga–v_O(0) + e⁻ → Ca_Ga–v_O(-1)", "centre": "neutral", "energy_released_eV": {"HSE06": 1.99, "DD-r²SCAN": 2.52, "HISS": 2.48, "r²SCAN": 1.64}, "barrier_on_the_curves_eV": {"HSE06": 0.04, "r²SCAN": 0.01}, "Marcus's_barrier_eV": {"HSE06": 0.06, "DD-r²SCAN": 0.17, "HISS": 0.13, "r²SCAN": 0.03}, "emitted_light_eV": {"HSE06": 0.5, "DD-r²SCAN": 0.93, "HISS": 0.82, "r²SCAN": 0.28}, "its_width_at_0_K_eV": {"DD-r²SCAN": 0.55, "HISS": 0.56}, "absorbed_light_that_frees_the_carrier_eV": {"HSE06": 3.28, "DD-r²SCAN": 3.95, "HISS": 3.97, "r²SCAN": 2.76}, "direct_multiphonon_cross_section_at_300_K_cm²": {"HSE06": 4.3e-14, "DD-r²SCAN": 2.8e-15, "HISS": 7.9e-15, "r²SCAN": 9.6e-14}, "its_range_among_the_hybrids_in_decades": 1.2, "in_HSE06": {"coupling_eV_per_u½Å": 0.097, "coupling_taken_at": "Ca_Ga–v_O(-1)", "Sommerfeld_factor_at_300_K": 1.0, "coefficient_at_300_K_cm³_per_s": 9.7e-07, "cross_section_cm²": {"150 K": 3.8e-14, "450 K": 4.6e-14}, "its_activation_energy_near_300_K_eV": 0.01}}, "hole_capture": {"reaction": "Ca_Ga–v_O(-1) + h⁺ → Ca_Ga–v_O(0)", "centre": "attractive", "energy_released_eV": {"HSE06": 2.22, "DD-r²SCAN": 3.02, "HISS": 2.91, "r²SCAN": 1.38}, "barrier_rests_on_an_extended_curve_in": "r²SCAN", "barrier_on_the_curves_eV": {"r²SCAN": 0.02}, "Marcus's_barrier_eV": {"HSE06": 0.12, "DD-r²SCAN": 0.38, "HISS": 0.29, "r²SCAN": 0.0}, "emitted_light_eV": {"HSE06": 0.92, "DD-r²SCAN": 1.59, "HISS": 1.42, "r²SCAN": 0.26}, "its_width_at_0_K_eV": {"HSE06": 0.5, "DD-r²SCAN": 0.53, "HISS": 0.54}, "absorbed_light_that_frees_the_carrier_eV": {"HSE06": 3.71, "DD-r²SCAN": 4.61, "HISS": 4.57, "r²SCAN": 2.74}, "doubts_on_the_cross_section": "An attractive centre often captures much faster through its hydrogen-like states. A value over 1.1e-14 cm² passes what s-wave scattering allows at 300 K, so it only shows that the capture is very fast.", "direct_multiphonon_cross_section_at_300_K_cm²": {"HSE06": 1.5e-16, "DD-r²SCAN": 3.1e-20, "HISS": 7.1e-19, "r²SCAN": 2.5e-14}, "its_range_among_the_hybrids_in_decades": 3.7, "in_HSE06": {"coupling_eV_per_u½Å": 0.0049, "coupling_taken_at": "Ca_Ga–v_O(0)", "Sommerfeld_factor_at_300_K": 28.0, "coefficient_at_300_K_cm³_per_s": 9.2e-10, "cross_section_cm²": {"150 K": 1e-16, "450 K": 2.8e-16}, "its_activation_energy_near_300_K_eV": 0.03}}, "agreement_between_methods": {"the_level_lies": {"in the gap's upper half": "HSE06, DD-r²SCAN and HISS", "in the gap's lower half": "r²SCAN"}, "the_lower_barrier_on_the_curves_is": {"the electron's": "HSE06, DD-r²SCAN and HISS", "neither, within 0.05 eV or both too high": "r²SCAN"}, "the_electron's_capture_is": {"inverted": "HSE06, DD-r²SCAN, HISS and r²SCAN"}, "the_hole's_capture_is": {"inverted": "HSE06, DD-r²SCAN, HISS and r²SCAN"}, "range_of_λ_among_the_hybrids_as_percent_of_its_mean": 12}, "atoms_in_HSE06": {"orbital_that_takes_the_carrier": "By Löwdin's projections at x = 0.5 and one k-point, which can make like atoms differ, it has 27% on Ga1 (mostly p), 27% on Ga2 (mostly p), 6% on O7 (mostly p) and 6% on O10 (mostly p), and 4% on the half of the atoms that is furthest from the defect.", "bonds_and_near_distances_that_change_most_Å_from_0_to_-1": ["Ga2–Ga1 3.037 → 2.556", "Ga2–Ca1 3.356 → 3.147", "Ga1–Ca1 3.353 → 3.147", "Ga1–O8 1.829 → 1.908", "Ga2–O9 1.828 → 1.907", "Ga2–O11 1.842 → 1.908", "Ga1–O6 1.843 → 1.908", "Ga1–O7 1.802 → 1.866"], "shortest_distances_between_a_vacancy's_neighbours_Å": ["Ga–Ga 3.04 → 2.56 (3.04 in the perfect crystal)", "Ga–Ca 3.35 → 3.15 (3.33 in the perfect crystal)", "Ga–Ca 3.36 → 3.15 (3.33 in the perfect crystal)"], "columns": "atom | place at x = 0, in Å from the defect's middle | move to x = 1, in Å | moments at x = 0 and 1, in μB | Bader charges likewise", "nearest_atoms": ["Ca1 | 0.90 0.00 0.14 | 0.02 0.00 -0.01 | 0.09 0.00 | 1.56 1.55", "Ga1 | -2.03 1.51 -0.47 | 0.12 -0.24 0.03 | 0.26 0.00 | 1.59 1.34", "Ga2 | -2.03 -1.52 -0.47 | 0.12 0.24 0.03 | 0.26 0.00 | 1.59 1.34", "O1 | 1.44 -1.74 -1.06 | 0.04 0.00 -0.01 | 0.00 0.00 | -1.37 -1.37", "O2 | 1.44 1.74 -1.07 | 0.04 0.00 -0.01 | 0.00 0.00 | -1.37 -1.37", "O3 | 3.01 0.00 0.96 | 0.01 0.00 0.01 | 0.00 0.00 | -1.36 -1.36", "O4 | 0.87 -1.70 1.67 | 0.00 0.01 0.01 | 0.00 0.00 | -1.37 -1.37", "O5 | 0.87 1.70 1.67 | 0.00 -0.01 0.01 | 0.00 0.00 | -1.37 -1.37", "O6 | -0.94 2.97 -0.16 | 0.01 -0.07 0.00 | 0.02 0.00 | -1.33 -1.34", "O7 | -2.36 1.50 -2.25 | -0.01 0.01 0.01 | 0.06 0.00 | -1.32 -1.34", "O8 | -3.25 1.50 0.89 | 0.00 0.01 0.00 | 0.05 0.00 | -1.33 -1.35", "O9 | -3.25 -1.50 0.89 | 0.00 -0.02 0.00 | 0.05 0.00 | -1.33 -1.35", "O10 | -2.36 -1.51 -2.25 | -0.01 0.00 0.01 | 0.06 0.00 | -1.32 -1.34", "O11 | -0.94 -2.98 -0.15 | 0.01 0.08 0.00 | 0.02 0.00 | -1.33 -1.34", "Ga3 | -1.89 -4.54 -0.43 | 0.01 0.09 0.01 | 0.00 0.00 | 1.97 1.97"]}, "curves_in_HSE06": {"columns": "x | Q in u½Å | the cell's energy in eV above its own minimum, of Ca_Ga–v_O(0) | of Ca_Ga–v_O(-1). Brackets mark a point that the curve leaves out, as one charge's electrons are changing their state there or before it, and a dash one that wasn't obtained.", "points": ["-2.09 | -7.70 | 2.224 | –", "-1.37 | -5.05 | 1.330 | (3.954)", "-0.85 | -3.13 | 0.571 | (3.053)", "-0.39 | -1.43 | 0.127 | 2.038", "0.00 | 0.00 | 0.000 | 1.185", "0.25 | 0.92 | 0.058 | 0.710", "0.50 | 1.84 | 0.237 | 0.335", "0.75 | 2.76 | 0.549 | 0.089", "1.00 | 3.68 | 1.002 | 0.000", "1.32 | 4.85 | 1.788 | 0.167", "1.59 | 5.86 | (2.621) | 0.630", "1.86 | 6.84 | – | 1.436", "2.11 | 7.78 | – | 2.648"]}, "host_crystal": {"primitive_cell_Å": ["0.0000 3.0398 0.0000", "-1.3888 0.0000 5.6410", "6.1283 -1.5199 0.0022"], "supercell_matrix": [[-2, -2, -1], [-4, 1, 0], [1, -1, -2]], "nearest_image_Å": 12.6, "means_over_directions_in_r²SCAN": {"optical_permittivity": 3.78, "static_permittivity": 11.0, "mean_longitudinal_optical_phonon_meV": 80}, "masses_of_one_band_and_valley_in_HSE06": {"electron": {"density_of_states": 0.27, "harmonic_mean": 0.27}, "hole": {"density_of_states": 3.7, "harmonic_mean": 3.6}}}, "notes_on_the_results": {"notes_with_values_in_HSE06_unless_they_name_another_method": ["This Ca_Ga–v_O(0) lies 0.34 eV above the lowest that was found at that charge, which lies on site 1 of O's 3 kinds (3 Ga at a mean 1.91 Å in the crystal) and site 2 of Ga's 2 kinds (6 O at a mean 2.00 Å in the crystal). The level between the two charges' lowest states, which needs a change of site, is at 2.56 eV from the valence band's edge.", "Ca_Ga–v_O(0) is never the lowest charge (a negative U), by at least 0.47 eV: +1 and -1 are equal at 3.03 eV from the valence band's edge, though their lowest states and its own aren't all on one kind of site."]}, "run_times": ["HSE06 relaxation and search for lower electronic states in our DFT code, 4 runs (169 atoms): 22 to 28 s each on one H100.", "HSE06 in our DFT code: both charges' relaxations, the points of both curves, and the searches for lower electronic states (169 atoms): 194 s on one H100.", "HSE06 relaxation of the perfect supercell, and band edges in the primitive cell, in our DFT code (170 atoms): 19 s on one H200.", "HSE06 electron–phonon couplings with the band edges in our DFT code (169 atoms): 153 s on one H100.", "DD-r²SCAN in our DFT code: both charges' relaxations, the points of both curves, and the searches for lower electronic states (169 atoms): 262 s on one H100.", "DD-r²SCAN relaxation of the perfect supercell, and band edges in the primitive cell, in our DFT code (170 atoms): 17 s on one H200.", "HISS in our DFT code: both charges' relaxations, the points of both curves, and the searches for lower electronic states (169 atoms): 243 s on one H100.", "HISS relaxation of the perfect supercell, and band edges in the primitive cell, in our DFT code (170 atoms): 51 s on one H200.", "r²SCAN in our DFT code: both charges' relaxations, the points of both curves, and the searches for lower electronic states (169 atoms): 922 s on 32 vCPUs (AMD EPYC 9755).", "r²SCAN relaxation of the perfect supercell, and band edges in the primitive cell, in our DFT code (170 atoms): 20 s on 32 vCPUs (AMD EPYC)."]}